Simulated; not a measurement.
{"material": "amorphous Sr₂Tb₂O₅ on GaN", "family": "amorphous insulators on GaN and silicon carbide", "design": {"channel": "GaN", "host": "Tb", "guest": "Sr", "share": 0.5, "nitrogen": 0}, "what": "one cell of amorphous Sr₂Tb₂O₅", "formula": "Sr22Tb22O55", "method": "Quenched from the melt with the learned potential PET-MAD, which also gave the vibrations, and relaxed with its cell in r²SCAN (our DFT code). The gap with vibrations is from one snapshot, so its difference from the gap at rest is noisy. A gap is at Γ. It passes over one filled level for every 20 anions, and up to as many empty ones that are spread over fewer than ten atoms. The optical permittivity is from r²SCAN in VASP.", "check_against_measurements": {"summary": "Barriers for holes were compared with 18 photoemission values from three groups, mostly of simple oxides on GaN. A change of insulator within one group's values was 0.63 eV off, against 1.03 eV for predicting no change, but among the metal oxides alone it was hardly better than predicting no change. Barriers for electrons failed the same check (1.6 eV off, no better than no change), and oxynitrides, the interface's own dipole and the other properties are unchecked.", "properties": {"barrier for holes": {"bar": "missed, with an error in a change of 0.63 eV, where 0.5 was allowed and predicting no change gives 1.03", "least_change_taken_as_resolved": "0.65 eV"}}, "failed": {"barrier for electrons": "an error in a change of 1.63 eV, against a bar of 0.50 and 1.60 for predicting no change"}}, "known_limit": "Against 12 measured cases on GaN and SiC, ten of this method's conduction edges were within about 0.8 eV, as often high as low. MgO's was about 3 eV too low, and that of an oxide of Al and Ti 1.5 eV too high. So a change in the barrier for electrons between insulators was no better than predicting none. Where our DFT code holds a lanthanide's 4f shell in the core, it uses pslibrary's PAW files with an added f projector. That projector was set by agreement with VASP, so a repeat in VASP isn't wholly independent.", "caveats": ["The learned potential treated Tb as Y. DFT has Tb with its 4f shell in the core, so the edges leave out any 4f levels.", "By our own rule, a cell is partly crystallised if its cations' strongest Bragg peak is over half a perfect crystal's. Glassy ones have 0.15 to 0.4 of it, and some lie between.", "The hybrid's gaps of these glasses can miss those of real films by about 2 eV either way. Silica's is 9.9 eV against a measured 8.9 (Afanas'ev and Stesmans, 2000), and MgO's barriers on GaN are 2.3 eV for holes and 0.1 for electrons, against a measured 1.2 and 2.8 (Supardan and colleagues, 2019)."], "quench_ps": 13.8, "partly_crystallised": false, "density_g_cm3": 6.082, "optical_permittivity_zz": 3.574, "gap_ev": {"r2scan": 3.28, "hse06": 4.243, "dielectric_dependent_pbe0": 5.228, "dielectric_dependent_pbe0_with_vibrations": 5.007}, "cations": {"Sr": {"anions_around": 5.591, "median_bond_angstrom": 2.537}, "Tb": {"anions_around": 5.591, "median_bond_angstrom": 2.279}}, "largest_force_left_ev_angstrom": 0.028, "structure_from_learned_potential": {"lattice_angstrom": [[12.002, 0.0, 0.0], [0.0, 12.002, 0.0], [0.0, 0.0, 12.002]], "sites_fractional": [["Tb", 0.0197, 0.4711, 0.2389], ["Tb", 0.387, 0.8776, 0.7147], ["O", 0.2758, 0.5682, 0.9136], ["Sr", 0.6737, 0.9685, 0.1439], ["Sr", 0.1469, 0.8963, 0.4791], ["O", 0.5594, 0.5767, 0.522], ["Tb", 0.8231, 0.3159, 0.6123], ["Sr", 0.8248, 0.6715, 0.1721], ["O", 0.0611, 0.7874, 0.9944], ["O", 0.965, 0.2494, 0.9462], ["Tb", 0.2324, 0.7355, 0.2581], ["O", 0.1339, 0.5962, 0.1734], ["Tb", 0.6358, 0.3871, 0.8105], ["Sr", 0.3255, 0.4455, 0.7331], ["O", 0.4823, 0.075, 0.1065], ["O", 0.7377, 0.7806, 0.8313], ["O", 0.8675, 0.2209, 0.4439], ["Tb", 0.1282, 0.2148, 0.0235], ["O", 0.6529, 0.8741, 0.3213], ["O", 0.2066, 0.0751, 0.9304], ["Sr", 0.8517, 0.5848, 0.7438], ["Sr", 0.6049, 0.1052, 0.648], ["Tb", 0.8945, 0.8095, 0.9264], ["O", 0.6858, 0.0848, 0.9232], ["O", 0.0825, 0.831, 0.299], ["O", 0.6543, 0.3826, 0.3644], ["O", 0.6826, 0.355, 0.9891], ["O", 0.6758, 0.1832, 0.1866], ["Sr", 0.4852, 0.1781, 0.2826], ["O", 0.3309, 0.4819, 0.5404], ["Tb", 0.6048, 0.706, 0.6524], ["O", 0.1468, 0.0876, 0.1557], ["Sr", 0.4964, 0.3714, 0.5112], ["O", 0.3775, 0.841, 0.3546], ["Sr", 0.8505, 0.8186, 0.3916], ["Sr", 0.1797, 0.332, 0.5448], ["Tb", 0.9646, 0.1104, 0.5482], ["Tb", 0.3693, 0.4185, 0.9947], ["O", 0.4435, 0.3386, 0.1377], ["Sr", 0.157, 0.6756, 0.7169], ["O", 0.4922, 0.5678, 0.0175], ["O", 0.1937, 0.7006, 0.5181], ["Tb", 0.7227, 0.5596, 0.4338], ["Sr", 0.0283, 0.5693, 0.498], ["Sr", 0.3388, 0.1681, 0.816], ["Sr", 0.8321, 0.8803, 0.6699], ["O", 0.8106, 0.1147, 0.6747], ["O", 0.0032, 0.504, 0.9223], ["O", 0.6243, 0.9032, 0.6573], ["O", 0.1, 0.4169, 0.3837], ["O", 0.977, 0.7451, 0.7607], ["O", 0.7936, 0.592, 0.9944], ["O", 0.3267, 0.2581, 0.378], ["O", 0.6422, 0.5612, 0.7757], ["O", 0.6641, 0.6181, 0.2651], ["O", 0.4708, 0.0176, 0.7979], ["Tb", 0.6365, 0.658, 0.9336], ["Sr", 0.1232, 0.9361, 0.8202], ["O", 0.3116, 0.7838, 0.1032], ["O", 0.8277, 0.3733, 0.7971], ["Tb", 0.3816, 0.7155, 0.9509], ["O", 0.7619, 0.7158, 0.549], ["O", 0.1229, 0.479, 0.6857], ["O", 0.1405, 0.3488, 0.1515], ["Tb", 0.7799, 0.2785, 0.2968], ["Tb", 0.1202, 0.6196, 0.9974], ["Tb", 0.5783, 0.2039, 0.025], ["O", 0.9229, 0.9744, 0.8567], ["Tb", 0.856, 0.4097, 0.9921], ["Tb", 0.0514, 0.3658, 0.8055], ["O", 0.6402, 0.3079, 0.6487], ["O", 0.9075, 0.6015, 0.3399], ["O", 0.5037, 0.7566, 0.8158], ["O", 0.3638, 0.6096, 0.3014], ["O", 0.2458, 0.9691, 0.6536], ["O", 0.8477, 0.4839, 0.5615], ["O", 0.5122, 0.0751, 0.4674], ["Sr", 0.0289, 0.9262, 0.1411], ["Sr", 0.1399, 0.2076, 0.3067], ["O", 0.0038, 0.2545, 0.666], ["O", 0.3501, 0.2651, 0.6457], ["Tb", 0.5282, 0.8989, 0.4474], ["O", 0.9481, 0.9328, 0.5179], ["Sr", 0.6094, 0.4565, 0.1647], ["O", 0.1274, 0.115, 0.4768], ["Sr", 0.3228, 0.1122, 0.5253], ["Sr", 0.5084, 0.7371, 0.2162], ["Tb", 0.6074, 0.9164, 0.8626], ["Sr", 0.3115, 0.9876, 0.0782], ["O", 0.4724, 0.321, 0.8838], ["O", 0.5743, 0.817, 0.0238], ["O", 0.2719, 0.798, 0.8309], ["O", 0.2178, 0.3267, 0.894], ["Sr", 0.2926, 0.4282, 0.2774], ["O", 0.8425, 0.8608, 0.1013], ["O", 0.4513, 0.7796, 0.5753], ["Tb", 0.8489, 0.1352, 0.8502], ["Tb", 0.3709, 0.644, 0.4801], ["O", 0.8611, 0.396, 0.1784]]}, "structure_after_r2scan": {"lattice_angstrom": [[11.894, -0.384, -0.002], [-0.384, 12.013, 0.002], [-0.002, 0.002, 12.058]], "sites_fractional": [["Tb", 0.0634, 0.4391, 0.2044], ["Tb", 0.3686, 0.8632, 0.7146], ["O", 0.2902, 0.5592, 0.9352], ["Sr", 0.6635, 0.9803, 0.1345], ["Sr", 0.1185, 0.8958, 0.4589], ["O", 0.5537, 0.5828, 0.5168], ["Tb", 0.8249, 0.3176, 0.616], ["Sr", 0.8949, 0.6674, 0.1905], ["O", 0.0474, 0.8077, 0.0117], ["O", 0.972, 0.2487, 0.9266], ["Tb", 0.2114, 0.7322, 0.2608], ["O", 0.1039, 0.6074, 0.1537], ["Tb", 0.6346, 0.3785, 0.8162], ["Sr", 0.3298, 0.4586, 0.7503], ["O", 0.4805, 0.0814, 0.1301], ["O", 0.7314, 0.7713, 0.8281], ["O", 0.8582, 0.2296, 0.4456], ["Tb", 0.1287, 0.2103, 0.017], ["O", 0.6018, 0.8857, 0.3088], ["O", 0.215, 0.0741, 0.9418], ["Sr", 0.8465, 0.5919, 0.7375], ["Sr", 0.6126, 0.0892, 0.6335], ["Tb", 0.877, 0.8045, 0.9459], ["O", 0.6742, 0.086, 0.9305], ["O", 0.0346, 0.7942, 0.2957], ["O", 0.6541, 0.3884, 0.3631], ["O", 0.6895, 0.3714, 0.9952], ["O", 0.6917, 0.2041, 0.1906], ["Sr", 0.5181, 0.1938, 0.3041], ["O", 0.3367, 0.4799, 0.5484], ["Tb", 0.6016, 0.7138, 0.6505], ["O", 0.1321, 0.0935, 0.1588], ["Sr", 0.4945, 0.3668, 0.5317], ["O", 0.2955, 0.9012, 0.324], ["Sr", 0.7833, 0.8342, 0.3893], ["Sr", 0.1877, 0.3366, 0.5473], ["Tb", 0.9577, 0.1189, 0.5391], ["Tb", 0.3604, 0.4123, 0.0171], ["O", 0.4719, 0.3433, 0.1527], ["Sr", 0.1399, 0.6947, 0.6821], ["O", 0.5003, 0.5754, 0.0482], ["O", 0.1854, 0.6922, 0.4745], ["Tb", 0.7195, 0.5543, 0.4427], ["Sr", 0.0273, 0.54, 0.4637], ["Sr", 0.3517, 0.1707, 0.8276], ["Sr", 0.8462, 0.88, 0.6758], ["O", 0.8185, 0.1157, 0.6764], ["O", 0.0159, 0.5121, 0.9177], ["O", 0.6445, 0.9001, 0.6716], ["O", 0.138, 0.4059, 0.3627], ["O", 0.9786, 0.75, 0.7763], ["O", 0.8006, 0.6061, 0.0059], ["O", 0.3543, 0.2632, 0.3993], ["O", 0.6277, 0.5522, 0.7755], ["O", 0.7082, 0.6494, 0.2874], ["O", 0.462, 0.0085, 0.7765], ["Tb", 0.6386, 0.6477, 0.9344], ["Sr", 0.1154, 0.9256, 0.8428], ["O", 0.2895, 0.7772, 0.0969], ["O", 0.8297, 0.3798, 0.7976], ["Tb", 0.3899, 0.7162, 0.9624], ["O", 0.765, 0.7125, 0.5575], ["O", 0.1368, 0.495, 0.6825], ["O", 0.2141, 0.3491, 0.1328], ["Tb", 0.8102, 0.3114, 0.2954], ["Tb", 0.1304, 0.6518, 0.9767], ["Tb", 0.5769, 0.2174, 0.0439], ["O", 0.9113, 0.9715, 0.8665], ["Tb", 0.8708, 0.4082, 0.9848], ["Tb", 0.0588, 0.3744, 0.8], ["O", 0.6396, 0.2949, 0.6555], ["O", 0.903, 0.4926, 0.3068], ["O", 0.4899, 0.7519, 0.8045], ["O", 0.3688, 0.6356, 0.3029], ["O", 0.2148, 0.9263, 0.6471], ["O", 0.8519, 0.489, 0.5618], ["O", 0.4941, 0.0686, 0.4724], ["Sr", 0.0077, 0.9343, 0.1615], ["Sr", 0.1783, 0.2054, 0.3067], ["O", 0.0071, 0.2738, 0.6493], ["O", 0.3453, 0.2684, 0.6585], ["Tb", 0.4582, 0.9072, 0.4101], ["O", 0.9222, 0.9432, 0.4984], ["Sr", 0.6349, 0.4695, 0.1647], ["O", 0.128, 0.1177, 0.4742], ["Sr", 0.3131, 0.1082, 0.5469], ["Sr", 0.5365, 0.7205, 0.2057], ["Tb", 0.6042, 0.9141, 0.8531], ["Sr", 0.3016, 0.9856, 0.1124], ["O", 0.4736, 0.3188, 0.905], ["O", 0.5664, 0.8138, 0.0136], ["O", 0.2517, 0.7718, 0.8409], ["O", 0.22, 0.3246, 0.8861], ["Sr", 0.3409, 0.4283, 0.2928], ["O", 0.8245, 0.8617, 0.1155], ["O", 0.4427, 0.7934, 0.5603], ["Tb", 0.8432, 0.1297, 0.8543], ["Tb", 0.3661, 0.638, 0.4815], ["O", 0.9264, 0.3316, 0.1424]]}, "run_times": ["r²SCAN and HSE06 on the channel's crystal in our DFT code (4 atoms): 11 s on 16 vCPUs (Intel Xeon).", "melt, quench and vibrations of the glass with PET-MAD, 6 runs (99 atoms): 619 to 832 s each on 4 vCPUs (Intel Xeon).", "r²SCAN relaxation of the glass in our DFT code, 6 runs (99 atoms): 246 to 941 s each on 16 vCPUs (Intel Xeon).", "levels of the glass in our DFT code, once with HSE06 and twice with dielectric-dependent PBE0, 6 runs (99 atoms): 425 to 1,172 s each on 16 vCPUs (Intel Xeon).", "melt and quench of the insulator on the channel with PET-MAD, 10 runs (276 atoms): 856 to 1,496 s each on 16 vCPUs (AMD EPYC, Intel Xeon).", "r²SCAN relaxation of the stack in our DFT code, 10 runs (366 atoms): 678 to 2,124 s each on 16 vCPUs (Intel Xeon)."]}